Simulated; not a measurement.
{"formula": "NH4Cl", "space_group": "P-43m", "property": "relaxed structure and ground state", "method": {"name": "BLYP", "program": "dft", "in_general": "The crystal is relaxed with density functional theory in a plane-wave PAW code, using BLYP, a GGA functional, with spin. DFT starts from a learned potential's guess (PET-MAD or PET-OMat) where that lies near the starting structure, and from the starting structure too where the guess goes far. A few collinear magnetic orders are tried wherever a moment survives, and the relaxation keeps the starting symmetry unless such an order lowers it. All this is at 0 K, for perfectly ordered crystals, without zero-point energy, spin–orbit coupling, a Hubbard U or long-range dispersion forces.", "caveats": ["At room temperature it is cubic, with its NH₄ ions in two orientations at random. This is the cubic form that it takes when cold, in which they all have the same."]}, "structure": {"cell": {"a": 3.961}, "sites": [["N", "1a", 0, 0, 0], ["H", "4e", 0.1513, 0.1513, 0.1513], ["Cl", "1b", 0.5, 0.5, 0.5]], "relaxed_in": "BLYP", "starting_structure": "a calculated one from the Materials Project", "before_relaxation": {"space_group": "P-43m", "cell": {"a": 3.809}, "sites": [["N", "1a", 0, 0, 0], ["H", "4e", 0.1567, 0.1567, 0.1567], ["Cl", "1b", 0.5, 0.5, 0.5]]}}, "values": {"volume_Å3_per_atom": 10.36, "density_g_per_cm3": 1.43, "formation_energy_eV_per_atom": -0.501, "band_gap_eV": 4.61, "least_direct_gap_eV": 4.64, "magnetic_order": "none"}, "notes_on_the_results": {"notes": ["Relaxed NH₄Cl: space group P-43m, 6 atoms in the primitive cell, 10.36 Å³ per atom, 1.43 g/cm³", "Neighbours: N has 4 H at 1.04 Å. H has 1 N at 1.04 Å, and faces 1 Cl at 2.39 Å (N–H···Cl 180°). Cl has 4 H at 2.39 Å.", "The strongest bonds, judged by their lengths, form separate NH₄ groups and single Cl atoms, and the shortest contact between those is H–Cl at 2.39 Å. Between atoms other than H it is N–Cl at 3.43 Å.", "Formation energy: −0.501 eV per atom, from N₂ molecules, H₂ molecules and Cl₂ molecules.", "Magnetism: no moments survive from a start with parallel spins.", "Band gap (BLYP): 4.61 eV, indirect, from M to Γ. The least direct gap is 4.64 eV, at Γ."]}, "run_times": {"this_calculation": ["BLYP single point (6 atoms, 256 k-points, spin-polarised): 5 s on 4 vCPUs (Intel Xeon).", "BLYP relaxation, 2 runs (6 atoms): 3 s (686 k-points, 2 steps) and 4 s (256 k-points, 8 steps) on 4 vCPUs (AMD EPYC).", "BLYP single point with band energies, 2 runs (6 atoms, 128 k-points): 4 s (bands at 45 k-points) and 4 s (bands at 6 k-points) on 4 vCPUs (Intel Xeon).", "Together these used 80 vCPU-seconds."]}}